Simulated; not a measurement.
{"formula": "LiCoCl3", "space_group": "P2_1/m", "property": "band gap", "method": {"name": "HSE06, without phonons or spin–orbit coupling", "program": "dft", "known_error": "In our tests on 44 magnetic insulators of 3d metals, HSE06 missed the measured gap, mostly an edge of absorption, by 0.7 eV on average, and was usually too wide."}, "notes": ["Whether the gap is direct is judged in the zone of the magnetic cell, which is twice as large as the crystal's primitive cell and folds its bands.", "Excitations within a partly filled d shell can absorb light far below this gap.", "The remaining notes are on the crystal's structure and ground state.", "r²SCAN+U+rVV10 can choose the wrong magnetic order, or give one to a crystal that really has none."], "caution": "The crystal's structure or ground state is in some doubt; see the notes after the results.", "values": {"band_gap_eV": 4.55, "gap_type": "direct", "least_direct_gap_eV": 4.55, "sizes_of_the_largest_moments_within_atomic_spheres_μB": {"Co": 2.59}}, "structure": {"cell": {"a": 7.041, "b": 3.653, "c": 8.849, "beta": 100.72}, "sites": [["Li", "2e", 0.1817, 0.25, 0.1314], ["Co", "2e", 0.2949, 0.25, 0.6951], ["Cl", "2e", 0.068, 0.25, 0.8486], ["Cl", "2e", 0.5908, 0.25, 0.8446], ["Cl", "2e", 0.7467, 0.25, 0.4639]], "relaxed_in": "r²SCAN+U+rVV10 (U = 2.3 eV on Co)", "starting_structure": "a calculated one from the Alexandria database"}, "ground_state": {"method": "r²SCAN+U+rVV10", "program": "dft", "energy_above_hull_meV_per_atom": 62, "band_gap_eV": 3.48, "magnetic_order": "antiferromagnetic"}, "notes_on_the_results": {"notes": ["The remaining notes are on the crystal's structure and ground state.", "The crystal's relaxation moved far from the starting structure."]}, "run_times": {"this_property": ["HSE06 single point with band energies (20 atoms, 18 k-points, bands at 7 k-points, spin-polarised): 42 s on 16 vCPUs (AMD EPYC)."]}}